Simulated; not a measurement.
{"step": "CH3O* → CH3* + O*", "face": "HfN(100)", "about": "Part of a network of reactions for the thermal atomic layer deposition of HfN on itself. The slab was cut from the crystal at rev-vdW-DF2's lattice (a = 4.529 Å), and is 6.9 Å thick, with its lowest 50% of atoms held and Hf and N outermost. In rev-vdW-DF2 it had the lowest surface energy of 6 endings with the film's own formula, of 6 low-index faces that aren't polar, each in its smallest cell. In rev-vdW-DF2's tests of this slab with Cl, CO and an adatom, a finer k-mesh than the energies' moved an energy of adsorption by up to 0.02 eV (1.1%), a wider cell (where the site was the same) by 0.01 eV (0.6%), and more held layers by 0.07 eV (3.0%), where the percentages are of those energies' mean size. Its low work function can bring the program's warning of density in the vacuum, but 7.5 Å more vacuum moved the energies of NH₃, NH₂ and Br by at most 0.001 eV (0.1% of their binding). Vibrations are taken on a rigid slab, so by the reduced mass the stretch of a bond to one of its N, other than H's, can be a quarter or more too low.", "method": "Plane-wave PAW DFT in our DFT code. rev-vdW-DF2 made the structures and vibrations, from starts that learned potentials proposed, and r²SCAN+rVV10, optB88-vdW and RPBE are single points on those structures. optB88-vdW is close kin to rev-vdW-DF2, so their agreement shows little, and RPBE has no dispersion, so it binds large fragments too weakly. A star marks what is adsorbed. Each fragment is alone in its cell on a clean face, where a film that grows is crowded and rough. Energies are electronic, with no zero-point energy unless they say so. The slab is Hf40N40, with its lowest 40 atoms held, in a cell of 1.03 nm² by 25 Å, with a dipole correction. Its k-mesh is 2×2 shifted for structures and 3×3 for energies, which are extrapolated from a Gaussian smearing of 0.2 eV. Each energy had a search for lower electronic states. rev-vdW-DF2's also tested for a magnet, and the other methods have spin only where it found one. Wavenumbers are with the slab held still, so by the reduced mass the stretch of a bond to one of its atoms is too low, by up to about half where that atom is much the lighter. Reactants and products are each at their lowest found, and apart, from runs that aren't among those timed here. Atoms count as bonded within 1.22 times the sum of their covalent radii plus 0.1 Å, and hollows of different stacking aren't told apart.", "search": "The learned potential PET-MAD began 18 scans and 40 guesses with the bonds half made, and refined the lowest, which it also tried at 24 other places. Another learned potential climbed from 32 copies of the lowest tops. DFT tried 3 of the lowest paths, and a lower one may exist. Moves between sites and conformers are taken to be faster than the step. One calculator jumped between all these structures, which is the likely cause of any warning on its trajectory's energy.", "known_errors": ["Against 15 barriers of small molecules on Ru, Rh, Ir and NiAl, derived from measurements (three are those of functionals that match molecular beams, one of them RPBE), the mean absolute error was 0.41 eV (46% of the mean size) in rev-vdW-DF2, 0.50 (55%) in r²SCAN+rVV10, 0.35 (39%) in optB88-vdW and 0.16 (18%) in RPBE. On average rev-vdW-DF2 put the 7 from the gas 0.56 eV (77%) too low, the 5 splittings on the surface 0.29 eV (31%) too low and the 3 recombinations 0.28 eV (22%) too high. In rev-vdW-DF2, 29 differences between them of over 0.2 eV (0.87 on average) were 58% off, and 86% had the right sign. So rev-vdW-DF2 missed our pass mark (0.2 eV and 25%, with differences under 50% off and 85% right in sign). RPBE met it. Trends between faces are barely tested. No measured case had a halogen, a precursor or a large ligand, or was on Mo or a silicide.", "A random 162 steps were searched again on PET-MAD alone, about three times as hard and from another seed. In rev-vdW-DF2 its top was over 0.1 eV lower (about 14% of a typical barrier) in 24, and that much higher in 11. Only 10 of the lower ones were converged saddles that lead to the products, and those were at most 0.5 eV lower.", "As a test of the program alone, VASP made r²SCAN+rVV10 single points on the same structures for 1099 steps of smaller fragments without spin. Its barriers differed from our DFT code's by a mean 0.004 eV (0.6% of their mean size), and by at most 0.03."], "outcome": "The top is a saddle that was converged on DFT's forces, with a negative curvature along its mode. DFT relaxations from its two sides gave the structures before and after it. Those could stop at 0.05 eV/Å, so either may be a shelf and no true minimum.", "top_above_the_reactants_eV": {"rev-vdW-DF2": 1.99, "r²SCAN+rVV10": 2.04, "optB88-vdW": 1.93, "RPBE": 2.11, "range": "0.18 eV, 9% of their mean size (0.11 eV without RPBE)"}, "reaction_energy_eV": {"rev-vdW-DF2": -0.44, "r²SCAN+rVV10": -0.76, "optB88-vdW": -0.63, "RPBE": -0.71, "range": "0.32 eV, 50% of their mean size (0.32 eV without RPBE)", "signs": "agree"}, "rates": {"about": "By transition-state theory, at kT/h over the highest in free energy of the top and the two sides, with no tunnelling, diffusion or count of equivalent paths. Where two fragments meet, a constant is per site, and is to be multiplied by both coverages. The adsorbate's atoms vibrate harmonically on a rigid slab, with imaginary modes and those under 50 cm⁻¹ raised to that, which understates the entropy of what is loosely bound.", "°C": [200, 300, 400], "forward": {"rev-vdW-DF2_zero_point_change_to_the_top_eV": -0.12, "rev-vdW-DF2_prefactor_over_the_top_at_300_°C_per_s": "7.5e+11", "log10_rate_constant_per_s": {"rev-vdW-DF2": [-8.1, -4.5, -2.0], "r²SCAN+rVV10": [-8.6, -5.0, -2.4], "optB88-vdW": [-7.4, -4.0, -1.6], "RPBE": [-9.4, -5.6, -3.0], "range": [2.0, 1.6, 1.4], "range_without_RPBE": [1.2, 1.0, 0.8]}}, "backward": {"rev-vdW-DF2_zero_point_change_to_the_top_eV": -0.01, "rev-vdW-DF2_prefactor_over_the_top_at_300_°C_per_s": "1.1e+12", "log10_rate_constant_per_s": {"rev-vdW-DF2": [-13.7, -9.2, -6.1], "r²SCAN+rVV10": [-17.7, -12.5, -8.8], "optB88-vdW": [-15.1, -10.4, -7.0], "RPBE": [-17.9, -12.7, -9.0], "range": [4.2, 3.5, 2.9], "range_without_RPBE": [4.0, 3.3, 2.7]}}}, "in_rev-vdW-DF2": {"apart": {"CH3O*": "O to 1 Hf", "CH3*": "C to 1 Hf", "O*": "O to 1 Hf"}, "along_the_path": {"before": {"eV_against_the_top_on_the_structures_mesh": -1.94, "parting_C1–O5_Å": 1.4, "bonded": "O to 1 Hf"}, "top": {"eV_against_the_top_on_the_structures_mesh": 0.0, "parting_C1–O5_Å": 1.96, "bonded": "C to 2 Hf; O to 1 Hf"}, "after": {"eV_against_the_top_on_the_structures_mesh": -2.28, "parting_C1–O5_Å": 3.52, "bonded": "C to 1 Hf; O to 1 Hf"}}, "at_the_top": {"bonds_to_the_slab_Å": {"C1–Hf(s)": [2.59, 2.81], "O5–Hf(s)": [1.89]}, "own_bonds_Å": {"C1–H2": 1.11, "C1–H3": 1.11, "C1–H4": 1.09}, "bader_charge_e": -1.06, "bader_charges_e": {"C1": -0.12, "H2": -0.02, "H3": -0.03, "H4": 0.08, "O5": -0.97}, "work_function_eV": {"clean": 2.87, "with_it": 3.32}, "d_band_centre_of_the_bonded_atoms_when_clean_eV": 1.44, "largest_move_of_a_slab_atom_Å": 0.51, "wavenumbers_cm-1": "588i 114 120 142 195 281 581 623 690 1017 1383 1442 2720 2876 3091", "structure_Å": "C1 0.00 0.00 2.32; H2 0.19 1.07 2.06; H3 0.79 -0.73 2.05; H4 -0.13 -0.05 3.41; O5 -1.86 -0.62 2.26; Hf(s) 1.03 0.34 -0.03; Hf(s) -1.91 -0.63 0.37"}}, "run_times": ["a search for a fragment's poses with the learned potential PET-MAD (85 atoms): 92 s on 16 vCPUs (Intel Xeon).", "a search for a step's saddles with the learned potential PET-MAD (85 atoms): 1,318 s on 16 vCPUs (Intel Xeon).", "rev-vdW-DF2 search for a saddle and its ends in our DFT code, with the learned potential PET-MAD choosing the steps, 2 runs (85 atoms): 661 to 1,098 s each on 16 vCPUs (AMD EPYC, Intel Xeon).", "rev-vdW-DF2 relaxation of a slab in our DFT code (80 atoms): 41 s on 16 vCPUs (AMD EPYC).", "rev-vdW-DF2 single point on a slab in our DFT code, with a search for lower electronic states, 3 runs (80 to 85 atoms): 50 to 1,461 s each on 16 vCPUs (AMD EPYC, Intel Xeon).", "r²SCAN+rVV10 single point on a slab in our DFT code, with a search for lower electronic states, 2 runs (80 to 85 atoms): 185 to 383 s each on 16 vCPUs (AMD EPYC, Intel Xeon).", "optB88-vdW single point on a slab in our DFT code, with a search for lower electronic states, 2 runs (80 to 85 atoms): 68 to 69 s each on 16 vCPUs (AMD EPYC).", "RPBE single point on a slab in our DFT code, with a search for lower electronic states, 2 runs (80 to 85 atoms): 52 to 60 s each on 16 vCPUs (AMD EPYC).", "searches for saddles and their ends with a learned potential, and not DFT (85 atoms): 7 s on one shared H100.", "rev-vdW-DF2 force constants of an adsorbate by finite differences in our DFT code (85 atoms): 872 s on 16 vCPUs (Intel Xeon)."]}